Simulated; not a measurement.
{"formula": "BaTm2Se4", "space_group": "Pnma", "property": "orbital make-up of the electronic states", "method": {"name": "r²SCAN+rVV10, with Löwdin's projections of the states", "program": "our DFT code", "known_error": "In our tests on 61 crystals, our DFT code and VASP agreed within 0.05 eV on a centre and 1 point on a share nine times in ten, but another choice of orbitals often changes a share by 10 to 60% of itself, and typically moves a centre by 0.1 eV, or by 0.3 for an early metal's d and 0.7 for a metal's p."}, "notes": ["Our DFT code projects the states on free atoms' orbitals, made orthogonal by Löwdin's method, and our own script averages over energy, so counts and shares are approximate.", "A shell's centre is the mean energy of the middle 80% of its filled states, over all its element's atoms, and its marks are the means around their 10% and 90% points. Its count includes its share of the bonds, so a formally empty shell has one too.", "Energies are from the valence-band top, and states are counted down to −17 eV. A shell may have gaps between its marks, so its centre is a mean and needn't be a level. Weight in a distant band can pull a mark far out, and the centre too.", "The shares of the highest filled and the lowest empty state are means over any states that are degenerate with them. Those within 0.3 eV can differ, since a flatter band nearby can outweigh that state.", "The rest of the states lies in shells that aren't named, such as most elements' outer s, or in no orbital, as between the atoms. Most metals' empty p shells aren't projected on, so their neighbours' counts and shares take in part of that weight.", "The empty d shell of Ba is projected on for the shares, and not for the counts.", "The d shells of Ba and Tm are wide enough to take in part of the neighbours' states, so their weight in the filled states can be too high.", "These states are calculated without spin–orbit coupling, which would split Ba 5p and Se 4p.", "The remaining notes are on the crystal's structure and ground state.", "Tm is calculated as trivalent, with its 4f electrons held in the core, so their moment and levels are left out. Its PAW file is pslibrary's, regenerated with an added f projector that was set by agreement with VASP.", "Tm's empty 4f level may really lie below the conduction band, and narrow the gap.", "The gap in r²SCAN+rVV10 is typically 20 to 30% too narrow, by our tests."], "structure": {"cell": {"a": 12.638, "b": 4.119, "c": 14.912}, "sites": [["Ba", "4c", 0.2402, 0.25, 0.1654], ["Tm", "4c", 0.0628, 0.25, 0.3914], ["Tm", "4c", 0.0795, 0.25, 0.9007], ["Se", "4c", 0.0854, 0.25, 0.5763], ["Se", "4c", 0.2942, 0.25, 0.841], ["Se", "4c", 0.3755, 0.25, 0.525], ["Se", "4c", 0.4752, 0.25, 0.2833]], "relaxed_in": "r²SCAN+rVV10", "starting_structure": "a measured one from the Crystallography Open Database"}, "values": {"filled_shells": {"Ba 5p": {"electrons_per_atom": 6.0, "centre_eV": -12.48, "lower_mark_eV": -13.2, "upper_mark_eV": -11.5}, "Tm 5d": {"electrons_per_atom": 1.8, "centre_eV": null, "lower_mark_eV": null, "upper_mark_eV": -1.2}, "Se 4p": {"electrons_per_atom": 4.9, "centre_eV": -1.92, "lower_mark_eV": -3.3, "upper_mark_eV": -0.8}}, "shares_within_0.3_eV_of_the_valence_band_top_percent": {"Se 4p": 93, "Tm 5d": 3, "Ba 5d": 1, "the rest": 2}, "shares_within_0.3_eV_of_the_conduction_band_bottom_percent": {"Tm 5d": 52, "Ba 5d": 35, "Se 4p": 4, "the rest": 8}, "shares_of_the_highest_filled_state_percent": {"Se 4p": 96, "Tm 5d": 2, "the rest": 2}, "shares_of_the_lowest_empty_state_percent": {"Tm 5d": 53, "Ba 5d": 36, "Se 4p": 2, "the rest": 9}}, "ground_state": {"method": "r²SCAN+rVV10", "program": "our DFT code", "energy_above_hull_meV_per_atom": 0, "magnetic_order_without_4f_moments": "none"}, "notes_on_the_results": {"notes": ["Part of Tm 5d lies far down, among the s bands, which pull its lower mark down to −11.9 eV, and can pull its centre too, which comes out at −3.27 eV, so neither is given as a value.", "The highest energy at which Ba 5p holds most of the states is −12.19 eV, with no empty range between that and the next filled states."]}, "run_times": {"this_property": ["Our DFT code, r²SCAN+rVV10 single point with density of states, 2 runs (28 atoms, 54 k-points, 280-point k-mesh for the density of states): 96 s to 2.6 min each on 16 vCPUs (AMD EPYC).", "Of these, the runs added for the analysis of the shells (methods run: r²SCAN+rVV10) used 26 vCPU-minutes.", "Of these, the runs added for the analysis of the band edges (methods run: r²SCAN+rVV10) used 42 vCPU-minutes.", "A calculation may also rest on runs that weren't added for it."]}}